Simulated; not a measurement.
{"formula": "SnF4", "space_group": "I4/mmm", "property": "relaxed structure and formation energy", "method": {"name": "r²SCAN+rVV10", "program": "dft", "known_error": "On layered crystals in our tests, it missed measured formation enthalpies by 0.08 eV per atom and volumes by 1.9% on average; but in 131 F-rich crystals, r²SCAN+rVV10, mostly without a U, made every volume smaller than the measured one, by 6% on average. Its competing phases and elements may have used one too. Put on one zero, their energies agreed within 0.13 meV per atom in nine of ten, but about one magnetic run in fifty ended in another state."}, "notes": ["A learned potential took the relaxation's first steps, and DFT finished it. No distortion of lower symmetry was looked for, except any that an order of spins or orbitals brings, so the crystal may be unstable against one.", "The values with spin–orbit coupling rest on a further run, with no atom moved. All the others leave it out.", "The hull is built from a list of measured and predicted phases of these elements, in the same method. Most of those were relaxed by a learned potential and then loosely by DFT, which in a few left the potential's cell as it was.", "A label such as F1 counts that element's sites, in the structure's order.", "The formation energy is relative to grey Sn and F₂ molecules.", "The gap of a halide in r²SCAN+rVV10 is typically 25 to 35% too narrow, by our tests."], "caution": "Some of these results are doubtful; see the notes after them.", "structure": {"cell": {"a": 4.062, "c": 7.67}, "sites": [["Sn", "2a", 0, 0, 0], ["F", "4c", 0, 0.5, 0], ["F", "4e", 0, 0, 0.2462]], "relaxed_in": "r²SCAN+rVV10", "before_relaxation": {"source": "a measured one from the Crystallography Open Database", "space_group": "I4/mmm", "cell": {"a": 4.05, "c": 7.93}, "sites": [["Sn", "2a", 0, 0, 0], ["F", "4c", 0, 0.5, 0], ["F", "4e", 0, 0, 0.237]]}}, "values": {"formation_energy_eV_per_atom": -2.674, "energy_above_hull_meV_per_atom": 0, "cohesive_energy_eV_per_atom": 4.08, "band_gap_eV": 4.2, "gap_is_direct": false, "least_direct_gap_eV": 4.4, "density_g_per_cm3": 5.11, "volume_Å3_per_atom": 12.66, "magnetic_order": "none", "formation_energy_with_spin_orbit_eV_per_atom": -2.668, "band_gap_with_spin_orbit_eV": 4.2, "least_direct_gap_with_spin_orbit_eV": 4.38, "dimensions_of_bonding": 2, "is_polar": false, "nearest_neighbours_Å": {"Sn–F": 1.89}, "neighbours": {"Sn": "6 F (2 at 1.89 and 4 at 2.03 Å) [SnF₆ octahedron]", "F1": "2 Sn at 2.03 Å (180° apart)", "F2": "1 Sn at 1.89 Å"}, "lowest_mixture_of_other_formulas": [{"formula": "SnF3", "space_group": "C2/c", "share_of_atoms": 0.8, "formation_energy_eV_per_atom": -2.645, "structure_is_by_analogy": true}, {"formula": "F2", "space_group": "Cmce", "share_of_atoms": 0.2, "formation_energy_eV_per_atom": -0.092, "structure_is_from": "the Materials Project"}], "energy_above_that_mixture_meV_per_atom": -539}, "measured": ["Measured at an unlisted temperature: a = 4.050 Å and c = 7.930 Å (Naturwissenschaften 49, 254, 1962; COD 1528582). The relaxed volume is 2.7% smaller. In the measured cell, the relaxed fractional coordinates put every atom within 0.08 Å of its measured place.", "The measured isomer shift of its Sn atoms is −0.36 mm/s, against SnO₂ (quoted by Kurian and Filatov, Journal of Chemical Physics, 2009).", "Measured: cohesive energy 3.69 eV per atom (heats of formation).", "Measured: density 4.78 g/cm³ (292 K).", "Measured: density 4.78 g/cm³ (tetragonal).", "Measured: formation enthalpy -1188 kJ/mol (298.15 K).", "Measured: formation enthalpy -1188 kJ/mol, or -2.463 eV/atom (298.15 K).", "Measured: volume 13.01 Å³/atom (diffraction)."], "notes_on_the_results": {"notes": ["Through its 6 F, Sn shares corners with 4 Sn (Sn–F–Sn 180°).", "The strongest bonds, judged by their lengths, form layers, and the shortest contact between those is F–F at 2.81 Å.", "Learned potentials relaxed some other structures of this formula and put them higher, and DFT didn't calculate them, so one may still be lower.", "No moments survive from a start with parallel spins.", "The band gap is indirect, from the zone-boundary point k = (0.5, 0.5, 0) to Γ. The least direct gap lies at Γ. Here k is in the reciprocal axes of the conventional cell."]}, "run_times": {"relaxation_and_ground_state": ["r²SCAN+rVV10 single point, 2 runs (5 atoms): 3 s (5×5×5 k-mesh) and 6 s (128 k-points, spin-polarised) on 4 vCPUs.", "r²SCAN+rVV10 relaxation, 2 runs (5 atoms): 5 s (600 k-points, 2 steps) and 7 s (128 k-points, 7 steps) on 4 vCPUs (AMD EPYC).", "r²SCAN+rVV10 single point with band energies, 2 runs (5 atoms, 128 k-points): 4 s (bands at 7 k-points) and 5 s (bands at 90 k-points) on 4 vCPUs (AMD EPYC).", "r²SCAN+rVV10+SOC single point with band energies (5 atoms, 5×5×5 k-mesh, bands at 10 k-points): 5 s on 4 vCPUs (AMD EPYC).", "Together these used 2.3 vCPU-minutes."]}}